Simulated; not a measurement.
{"formula": "Ti4FeCo5", "space_group": "P4/mmm", "property": "optical response and colour of a metal", "method": {"name": "r²SCAN", "program": "dft", "known_error": "In our tests on 21 metals, its reflectance near 633 nm missed the measured one by 4 percentage points in the median, but by 19 to 28 in copper, TiN and AuAl₂, and in an earlier test by 38 in VN."}, "notes": ["The spectrum is that of independent particles, without local fields or spin–orbit coupling. The free electrons' damping isn't calculated, but taken as 0.1 eV. The transitions between bands are smeared by 0.1 eV, and their lifetimes, which would smooth peaks and dips, are left out.", "A reflectance is a flat surface's at normal incidence, and the colour is that of its mirror reflection in daylight. They and ε are means over polarisations. The film is free-standing and has that mean ε, and the sunlight is AM1.5G. The sphere is far smaller than the wavelength, and a value for a range is a mean over photon energy.", "These are the figures of the magnetic order that is given, and can change much with that order. The plasma energy and colour can be far off if the moments are false.", "The lowest plasmon is taken as the first energy at which ε₁ rises through zero with an ε₂ under 2, or under 5 if that zero is sharp. The strongest peak of energy loss can lie far higher. Over 8 eV ε₁ often grazes zero, so the plasmon can be many eV wide, and another zero could have counted. Its energy hasn't been tested against measurement.", "The remaining notes are on the crystal's structure and ground state.", "r²SCAN puts the magnetic metals Cr, Fe and Co too low in energy beside many of their compounds, so one that has been made can seem unstable, most of all where that element is among its competing phases.", "r²SCAN can give a metal moments that are too large, or that the real one lacks, and can choose the wrong order."], "values": {"unscreened_plasma_energy_of_free_electrons_eV": 3.83, "polarisation_of_plasmon_and_onset": "none, as they are those of the mean ε", "lowest_plasmon_eV": 15.9, "interband_onset_eV": null, "reflectance_percent": {"450 nm": 53, "550 nm": 50, "633 nm": 53, "650 nm": 53}, "permittivity_at_633_nm": {"ε1": 12, "ε2": 25}, "interband_ε2": {"0.5 eV": 46, "0.75 eV": 28, "1 eV": 16, "1.25 eV": 15, "1.5 eV": 19, "2 eV": 24, "3 eV": 28, "5 eV": 8.2}, "colour_CIELAB": {"L*": 77, "a*": 3, "b*": -2, "C*": 3}, "sunlight_absorbed_by_an_opaque_piece_percent": 47, "daylight_through_a_10_nm_film_percent": 19, "width_of_hyperbolic_range_eV": 0.0, "absorption_of_a_small_sphere_in_water_um2_per_um3": {"400 to 700 nm": 8.3, "700 to 1350 nm": 4.9}, "mean_interband_ε2_from_800_to_2500_nm": 22}, "structure": {"cell": {"a": 2.963, "c": 14.765}, "sites": [["Ti", "2g", 0, 0, 0.1945], ["Ti", "2g", 0, 0, 0.3981], ["Fe", "1a", 0, 0, 0], ["Co", "1d", 0.5, 0.5, 0.5], ["Co", "2h", 0.5, 0.5, 0.0922], ["Co", "2h", 0.5, 0.5, 0.2958]], "relaxed_in": "r²SCAN", "starting_structure": "a calculated one from the Alexandria database"}, "ground_state": {"method": "r²SCAN", "program": "dft", "energy_above_hull_meV_per_atom": 8, "magnetic_order": "ferromagnetic"}, "notes_on_the_results": {"notes": ["The free electrons' plasma energy is 3.83 eV (3.8 across c and 3.9 along c). The mean ε₁ first rises through zero at 1.03 eV, but with an ε₂ of 17 that is too damped to count as a plasmon. The lowest zero that is sharp, or has little loss, is the plasmon at 15.90 eV.", "Up to 8 eV, the mean ε₂ of the transitions between bands has a local peak of 28 at 3.0 eV. It is already over 1 at 0.3 eV, the lowest energy that is looked at, so no onset is given. A clear window, in which it stays under 1 just above the plasmon, is looked for only where the plasmon lies under 5 eV.", "Between 0.5 and 5 eV, a small sphere of it in water absorbs with its most prominent peak at 1.06 eV, where its cross-section for each volume is 6.3 μm² per μm³ and ε is −1.0 + 16i for the polarisation that absorbs most. By 5 eV that cross-section has risen further, to 60. The sphere's plasmon needs ε₁ near −3.5 and a small ε₂.", "From 3.10 eV to 3.19 eV, ε₁ is negative for one polarisation and positive for another, and that is the widest of several such stretches. But to count as hyperbolic it has to be larger in size than ε₂ in both, and no such range is 0.05 eV wide. Within that stretch it comes nearest at 3.15 eV, where ε is 1.3 + 28i across c and −1.2 + 26i along c."]}, "run_times": {"this_property": ["r²SCAN single point with independent-particle optics (10 atoms, 676 k-points, 338-point k-mesh for the optics, 174 bands, k·p interpolation between the k-points, spin-polarised): 4.1 min on 4 vCPUs (AMD EPYC)."]}}